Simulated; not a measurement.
{"formula": "SnIrS4", "space_group": "C2/m", "property": "magnetic ground state among collinear orders", "method": {"name": "r²SCAN+rVV10", "program": "dft", "known_error": "On metals with no moment on V to Ni or in an f shell in our tests, it told rightly whether a magnet has a net moment or is an antiferromagnet in 4 of 7, gave moments to 7 of 18 that have no magnetic order, and made weak magnets' moments several times too large. Its competing phases and elements may have used any of our builds. Put on one zero, their energies agreed within 0.13 meV per atom in nine of ten, but about one magnetic run in fifty ended in another state."}, "notes": ["The moments are spins alone, and a site's is that within a sphere whose radius is about 0.4 of its atom's shortest bond.", "A label such as S2 counts that element's sites, in the structure's order.", "The values with spin–orbit coupling rest on a further run, with no atom moved and the spins started along c. All the others leave it out.", "This is the lowest state found from six collinear starts."], "caution": "Some of these results are doubtful; see the notes after them.", "structure": {"cell": {"a": 11.03, "b": 3.579, "c": 6.31, "beta": 101.22}, "sites": [["Sn", "2a", 0, 0, 0], ["Ir", "2d", 0, 0.5, 0.5], ["S", "4i", 0.1174, 0, 0.3923], ["S", "4i", 0.3732, 0, 0.1543]], "relaxed_in": "r²SCAN+rVV10", "starting_structure": "a calculated one from the Alexandria database"}, "values": {"magnetic_order": "ferromagnetic", "kind_of_order_is_decided_in_this_method": false, "net_moment_μB_per_formula_unit": 0.27, "magnetisation_T": 0.026, "site_moments_μB": {"Ir": 0.09, "S2": 0.03}, "spin_polarisation_at_fermi_level_percent": -2, "with_spin_orbit": {"net_spin_moment_μB_per_formula_unit": 0.0}, "without_it_on_the_same_k_points": {"net_spin_moment_μB_per_formula_unit": 0.42}}, "ground_state": {"method": "r²SCAN+rVV10", "program": "dft", "energy_above_hull_meV_per_atom": 92}, "notes_on_the_results": {"notes": ["Its moments are too faint for the states to be ranked, so the kind of order isn't decided.", "The polarisation is averaged over about 0.1 eV, and is negative since it favours the minority spin.", "DFT often gives a metal weak moments that the real one lacks, so this one's may not be real.", "Its states at the Fermi level have no value with spin–orbit coupling, since the ground state and the further runs with it and without it don't all have the same net moment, which may or may not be the coupling's doing.", "The moments vanish in a run with spin–orbit coupling, so the magnetic order that is given may exist only without it."]}}